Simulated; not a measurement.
{"formula": "MgCdZn2S4", "space_group": "I-42m", "property": "piezoelectric response", "method": {"name": "r²SCAN, from the Berry phases and stresses of strained cells, the Born charges and the vibrations at Γ, at 0 K", "program": "dft", "known_error": "In our tests of r²SCAN on three crystals like wurtzite, d₃₃ was 2 to 20% from the measured one, and a soft crystal's coefficients, or those whose electrons' and atoms' parts largely cancel, can be much further off."}, "notes": ["The coefficients are the independent ones of one domain, in Voigt's notation, with x along a and y in the plane of a and b. e is for a held strain, and d for a free crystal.", "The remaining notes are on the crystal's structure and ground state.", "The gap in r²SCAN is typically 20 to 30% too narrow, by our tests."], "values": {"largest_longitudinal_e_C_per_m2": 0.27, "largest_longitudinal_d_pC_per_N": 3.7, "largest_shear_d_pC_per_N": 7.4, "size_of_hydrostatic_d_pC_per_N": 0.0, "largest_longitudinal_g_mV_m_per_N": 51.0, "largest_thickness_coupling_k2_percent": 0.8, "largest_shear_thickness_coupling_k2_percent": 2.6, "largest_clamped_film_e31f_C_per_m2": 0.26, "largest_harvesting_figure_GPa": 1.0, "e_C_per_m2": {"e14": 0.26, "e36": 0.18}, "d_pC_per_N": {"d14": 7.4, "d36": 4.7}, "elastic_constants_GPa": {"C11": 86.7, "C12": 58.4, "C13": 58.6, "C33": 92.8, "C44": 34.9, "C66": 38.4}}, "structure": {"cell": {"a": 5.55, "c": 11.262}, "sites": [["Mg", "2a", 0, 0, 0], ["Cd", "2b", 0, 0, 0.5], ["Zn", "4d", 0, 0.5, 0.25], ["S", "8i", 0.2425, 0.2425, 0.1347]], "relaxed_in": "r²SCAN", "starting_structure": "a calculated one from the Alexandria database"}, "ground_state": {"method": "r²SCAN", "program": "dft", "energy_above_hull_meV_per_atom": 25, "magnetic_order": "none"}, "notes_on_the_results": {"notes": ["The longitudinal e is largest in size along (x, y, z) = (0.58, 0.58, 0.58), at +0.27 C/m². Of that, −0.67 comes from the electrons with the atoms held, and +0.94 from the atoms' shifts.", "A plate's most nearly longitudinal thickness vibration has a coupling k² of up to 0.8%, with the plate's normal along (x, y, z) = (0.58, 0.58, 0.58). Along it, the static permittivity with the cell held is 8.1, and the stiffness against stretching is 117 GPa. A shear thickness vibration's k² is up to 2.6%, with the normal along the lattice's [110]. Its motion is along (x, y, z) = (0.00, 0.00, 1.00), with an e of 0.26 C/m² in size and a stiffness at zero field of 34.9 GPa. The static permittivity along that normal is 8.2.", "In a film that its substrate holds in the plane, the transverse coefficient e₃₁,f, which is the charge on its faces for a stretch in the plane, is up to 0.26 C/m² in size, with the film's normal along (x, y, z) = (0.58, 0.58, 0.58). With that normal, e₃₁,f is −0.26 C/m² for a stretch along (x, y, z) = (−0.41, −0.41, 0.81), against −0.21 for one across that. Of the −0.26, +0.60 comes from the electrons with the atoms held, and −0.86 from the atoms' shifts, to which the vibration at 267 cm⁻¹ (72% S and 21% Zn, by kinetic energy) gives −0.57. The harvesting figure e₃₁,f²/ε is up to 1.0 GPa, with the normal along (x, y, z) = (0.58, 0.58, 0.58), where the film's relative permittivity is 8.2.", "In size, the largest longitudinal d is 3.7 pC/N, along (x, y, z) = (0.58, 0.58, 0.58). The largest voltage coefficient g of a plate with electrodes on its faces, which is d over the free crystal's permittivity, both along its normal, is 51.0 mV m/N, along (x, y, z) = (0.58, 0.58, 0.58). The largest shear coefficient of any cut is 7.4 pC/N in size, with the field along a, and the shear in the plane normal to the field. The crystal isn't polar, so an equal pressure on all sides gives no polarisation."]}, "run_times": {"this_property": ["r²SCAN DFPT Γ-point phonons, permittivity and Born charges with their ground state (8 atoms, 5×5×5 k-mesh, further k-points of its own for the field's response): 40 s on 16 vCPUs (AMD EPYC).", "r²SCAN single point with Berry-phase polarisation, 5 runs (8 atoms, 5×5×5 k-mesh): 17 to 28 s each on 4 vCPUs (AMD EPYC), summing to 1.9 min.", "Together these used 18 vCPU-minutes."]}}